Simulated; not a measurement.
{"formula": "ScIn2Se4", "space_group": "R-3m", "property": "plasma frequency and Fermi velocity", "method": {"name": "r²SCAN+rVV10", "program": "The DFT code and BoltzTraP2 26.3.1", "known_error": "In our tests on 28 metals, its plasma frequencies missed the measured ones by 13% in the median and were mostly too high, most of all in the magnets Fe and FeSn, at 1.7 and 2.6 times the measured."}, "notes": ["BoltzTraP2 interpolated the bands from 338 irreducible k-points. The sums over the Fermi surface are at 300 K, without spin–orbit coupling. The plasma frequency is Drude's, unscreened. All electrons are taken to have one mean free path λ, which isn't calculated. Correlations that make electrons heavier are left out."], "structure": {"cell": {"a": 4.036, "c": 40.732}, "sites": [["Sc", "3a", 0, 0, 0], ["In", "6c", 0, 0, 0.2337], ["Se", "6c", 0, 0, 0.1299], ["Se", "6c", 0, 0, 0.2981]], "relaxed_in": "r²SCAN+rVV10", "starting_structure": "a calculated one from the Alexandria database"}, "values": {"plasma_frequency_eV": 2.35, "rms_fermi_velocity_1e5_m_per_s": 3.3, "resistivity_times_mean_free_path_1e-16_ohm_m2": 31.0, "lowest_plasma_frequency_eV": 2.34, "highest_plasma_frequency_eV": 2.35, "resistivity_times_mean_free_path_along_best_axis_1e-16_ohm_m2": 29.1, "resistivity_times_mean_free_path_along_worst_axis_1e-16_ohm_m2": 35.3}, "ground_state": {"method": "r²SCAN+rVV10", "program": "dft", "energy_above_hull_meV_per_atom": 107, "magnetic_order": "none"}, "notes_on_the_results": {"notes": ["The plasma frequency is 2.35 eV in the ab plane and 2.34 along c, with a root mean square of 2.35. On their own k-mesh, these sums have 0.53 states per eV and atom at the Fermi level.", "The resistivity times λ is 29.1 × 10⁻¹⁶ Ω m² in the ab plane and 35.3 along c, with a harmonic mean of 31.0."]}, "run_times": {"this_property": ["r²SCAN+rVV10 single point with band energies (7 atoms, 256 k-points, bands at 49 k-points): 12 s on 4 vCPUs (AMD EPYC).", "r²SCAN+rVV10 single point with band energies, 4 runs (7 atoms, 256 k-points): from 9 s (bands at 111 k-points) to 18 s (bands at 338 k-points) on 16 vCPUs (AMD EPYC), summing to 56 s.", "BoltzTraP2, band interpolation and Boltzmann transport, 3 runs (7 atoms, 2 bands): from 2 s (49 irreducible k-points) to 3 s (111 irreducible k-points) on 4 vCPUs (AMD EPYC), summing to 7 s.", "Together these used 16 vCPU-minutes."]}}